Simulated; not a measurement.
{"formula": "SrMoF6", "space_group": "P312", "property": "lattice thermal conductivity", "of": {"temperature_K": 300}, "method": {"name": "the phonons' Boltzmann equation with three-phonon, four-phonon and isotope scattering but none by spins, and wave-like tunnelling between branches, on forces from r²SCAN+U", "program": "The DFT code, phono3py 4.13 and FourPhonon 1.3, with our own scripts for the force constants", "known_error": "Our test against measurement left out runs that failed such a check."}, "notes": ["The crystal is taken as perfectly ordered, and any mixing of its elements on one kind of site, as in a solid solution, would usually lower the conductivity, and greatly if their masses differ widely.", "The forces are those of the ferromagnetic state that was calculated, at 0 K. Heat that the spins carry is left out, and so is their scattering of phonons. That scattering would lower the lattice's part, above all where the spins are disordered. In our test at 300 K, MnF₂, MnO and MnTe, and NiO and Fe₂O₃ with a U, came out at 0.7 to 1.4 times their measured conductivities, but Cr₂O₃ at 3.4 times.", "Wavevectors q are in the reciprocal axes of the conventional cell.", "The remaining notes are on the crystal's structure and ground state.", "The gap in r²SCAN+U may be too narrow, but a U on Mo or W can also open a gap in a crystal that is really a metal.", "r²SCAN+U can choose the wrong magnetic order, or give one to a crystal that really has none."], "caution": "Some of these results are doubtful; see the notes after them.", "values": {"conductivity_W_per_m_K": null}, "structure": {"cell": {"a": 5.389, "c": 5.37}, "sites": [["Sr", "1a", 0, 0, 0], ["Mo", "1d", "1/3", "2/3", 0.5], ["F", "6l", 0.0452, 0.3754, 0.2775]], "relaxed_in": "r²SCAN+U (U = 2.7 eV on Mo)", "starting_structure": "a calculated one from the Alexandria database"}, "ground_state": {"method": "r²SCAN+U", "program": "dft", "energy_above_hull_meV_per_atom": 8, "magnetic_order": "ferromagnetic", "kind_of_order_is_decided_in_this_method": false}, "notes_on_the_results": {"notes": ["Those differ slightly, which adds to the error of any difference between the runs, and can by itself fail a check.", "The conductivity isn't settled, since the fitted force constants miss the harmonic forces by 10.9%, where the limit is 5%. That is a failure of the fit, which in a magnet or a metal can come of the electrons changing their state as the atoms move.", "The fitted force constants miss the cubic forces by 37.6%, where the limit is 25%. That is a failure of the fit, which in a magnet or a metal can come of the electrons changing their state as the atoms move. Its phonons' widths are on average 39.5% of their frequencies, counting none as over 100%, where we trust this perturbation theory only up to 8%. Without four-phonon scattering, whose calculated rates are unsure once they are so high, the mean width would be 22.3%. The solution itself came to 0.86 W/(m K), as a mean over directions. That and the figures below may be far off, and count as no values. In our tests, crystals that were too anharmonic mostly came out at 0.4 to 0.9 times their measured conductivities, but CuI at 4 times. The force constants were fitted to the forces in 170 randomly displaced supercells, with Born charges found by perturbation theory with PBEsol+U, on the crystal as relaxed in that, with a U of 4.38 eV on Mo.", "By direction, the solution came to 0.79 W/(m K) in the plane of a and b, and 0.99 along c.", "The heat capacity is 2.13 MJ/(m³ K). In displacements as large as classical thermal motion's, the cubic forces are 25% of the harmonic ones. The strongest bonds set that figure, which says little of a loosely held atom. Over all the modes, most of which carry little heat, the phonons' widths are on average 39.5% of their frequencies, and would be 22.3% without four-phonon scattering. Four-phonon collisions make 45% of the scattering of those that carry the heat.", "Half of the heat is carried by phonons below 98 cm⁻¹, and nine tenths below 375, in a spectrum that reaches 645 and whose widest gap runs from 427 to 505. Half is carried by free paths of over 0.26 nm, in modes that hold 8.8% of the heat capacity. Half is carried by phonons that are faster than 2.3 km/s, and half by those that live longer than 0.14 ps. These medians follow whichever modes still carry the heat, so more scattering can raise them.", "By frequency, in steps of 100 cm⁻¹ from zero, the shares of the heat are 51, 26, 9, 5, 1 and 6%, with 2% above 600. By branch, counted from the lowest at each wavevector, the first 6 carry 12, 7, 4, 5, 12 and 19%, and the other 18 together 41%.", "These are the 8 modes with the largest shares of the heat on this mesh of 1,331 wavevectors, each with its number of equivalent wavevectors, its frequency, speed and lifetime, and their joint share: branch 1 at q = (0, 0, 1/11), ×2, 12 cm⁻¹, 3.7 km/s, 3.9 ps, 2.9%; branch 2 at q = (1/11, 0, 1/11), ×12, 18 cm⁻¹, 3.1 km/s, 0.50 ps, 1.4%; branch 2 at q = (1/11, 0, 0), ×6, 18 cm⁻¹, 2.3 km/s, 0.99 ps, 0.9%; branch 3 at q = (1/11, 0, 0), ×6, 19 cm⁻¹, 2.7 km/s, 0.67 ps, 0.9%; branch 1 at q = (1/11, 0, 1/11), ×12, 8 cm⁻¹, 1.3 km/s, 1.4 ps, 0.7%; branch 1 at q = (3/11, −1/11, 1/11), ×12, 8 cm⁻¹, 2.9 km/s, 0.33 ps, 0.6%; branch 5 at q = (3/11, 2/11, 5/11), ×12, 75 cm⁻¹, 3.8 km/s, 0.18 ps, 0.6%; branch 3 at q = (0, 0, 1/11), ×2, 24 cm⁻¹, 4.0 km/s, 0.57 ps, 0.5%. The modes nearest Γ also stand for the longer waves that the mesh misses, so their shares, and those of the lowest frequencies, depend on the mesh. The four-phonon rates are sampled at random, so the lifetime and share of a mode that is scattered mostly that way can be far off.", "It would be 22% higher without four-phonon scattering, the same with one isotope of each element, and the same by relaxation times, which treat every collision as resisting the flow. Tunnelling between modes gives 83% of it, or 0.71 W/(m K), which is left out of the shares of the heat above. In grains of 100 nm, whose walls scatter every phonon, it is 0.86 W/(m K), or 100% as much. That includes 0.71 W/(m K) of tunnelling, which was calculated again with the walls' scattering added to the modes' widths. Of the heat in those grains, tunnelling aside, half is carried below 99 cm⁻¹ and nine tenths below 375, and the lowest three branches carry 23%. With tunnelling, the conductivity within such a grain is 0.79 W/(m K) along a, 0.79 along b and 0.98 along c. Tunnelling isn't calculated again for the mean values without four-phonon scattering and with one isotope of each element, but is held at 0.71 W/(m K).", "By the fitted force constants, the lowest optical mode at Γ is 48 cm⁻¹, with 88% of its kinetic energy on F and 10% on Sr; and the lowest mode of the waves that double the cell, at M, is 13 cm⁻¹, with 49% of its kinetic energy on F, 38% on Sr and 13% on Mo. Under 40 cm⁻¹ the fit can be off by tens of cm⁻¹, and can hide a weak instability. A mode can be low because its atoms are heavy, so these shares needn't show which atom is held most loosely.", "At 300 K its phonons are strongly damped. Heat then also shifts their frequencies, which is left out, and can change the value by a third or more.", "Its harmonic spectrum, by frozen waves, leaves it unsettled whether any mode is imaginary. The lowest came out at 14i cm⁻¹ at M.", "The remaining notes are on the crystal's structure and ground state.", "The crystal lies 8 meV per atom above another structure of this formula, one built by analogy with a form of SrCrF₆, in space group C2/m.", "The magnetic order is undecided, since the lowest states are too close to rank with confidence.", "The gap depends on the order: in r²SCAN+U and on the same k-points, another state, with opposed spins and no net moment, has a gap that is 0.11 eV wider."]}, "run_times": {"this_property": ["Drawing of randomly displaced supercells: 1 s on 4 vCPUs (Intel Xeon).", "r²SCAN+U single point, 165 runs (spin-polarised): from 19 s (24 atoms, 18 k-points) to 3.2 min (40 atoms, 12 k-points) on 16 vCPUs, summing to 2.9 h.", "r²SCAN+U single point, 8 runs (24 atoms, spin-polarised): from 32 s (9 k-points) to 69 s (12 k-points) on 4 vCPUs (Intel Xeon), summing to 6.5 min.", "r²SCAN+U single point (40 atoms, 12 k-points, spin-polarised): 21 min on 16 vCPUs (Intel Xeon).", "PBEsol+U single point, 5 runs (8 atoms, spin-polarised): from 5 s (4×4×4 k-mesh, light settings) to 23 s (7×7×7 k-mesh) on 4 vCPUs (Intel Xeon), summing to 53 s.", "PBEsol+U search for the lowest filling of the orbitals, 2 runs (8 atoms, 3×3×3 k-mesh, spin-polarised, light settings): 4 to 25 s each on 4 vCPUs (Intel Xeon).", "PBEsol+U relaxation (8 atoms, 81 k-points, spin-polarised, 7 steps): 9 s on 4 vCPUs (AMD EPYC).", "PBEsol+U single point with band energies, 2 runs (8 atoms, 7×7×7 k-mesh, spin-polarised): 15 s (bands at 15 k-points) and 23 s (bands at 67 k-points) on 4 vCPUs (Intel Xeon).", "PBEsol+U DFPT permittivity and Born charges with their ground state (8 atoms, 5×5×5 k-mesh, further k-points of its own for the field's response, spin-polarised): 15 s on 16 vCPUs (Intel Xeon).", "phono3py and FourPhonon, phonon Boltzmann transport with three-phonon scattering and randomly sampled four-phonon processes, after a fit of force constants to given forces (8 atoms, 1,331 three-phonon q-points): 4.6 min on 16 vCPUs (Intel Xeon).", "Together these used 54 vCPU-hours."]}}